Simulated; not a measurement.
{"film": "amorphous In–Ga–Zn oxide (In:Ga:Zn = 4:1:1)", "defect": "one H in an oxygen vacancy", "method": "Plane-wave PAW DFT in VASP 6.6.1, with the potentials In_d, Ga_d_GW, Zn, O and H, at 450 eV, in a periodic amorphous cell of about 72 metal atoms, made self-consistent at the one k-point (¼, ¼, ¼). Each run begins with a rough one in PBEsol, which in a charged cell gives a BRMIX warning, as it starts from neutral atoms. Every run is a single point at a structure that r²SCAN relaxed in our DFT code, in a cell that a learned potential had quenched. A defect's structure is a minimum from a search about one site. It needn't be the lowest there, nor its charge the stable one. The cell has one defect for about 100 O, and a uniform background cancels any charge. Its O are matched to the perfect film's by the least movement, which also names any vacant site, and a distance from the defect is from the nearest of that site and its H. r²SCAN and LAK are meta-GGAs, and HSE06 is a screened hybrid. A shift is a core electron's binding energy, as XPS sees it, less its element's mean in the perfect cell. An initial-state shift has no hole, and is that of the depth of r²SCAN's 1s level, for the metals too. A shift with the hole comes from the cost in total energy of taking an electron from one atom's O 1s, In 3d, Ga 2p or Zn 2p shell and out of the cell, while the valence electrons relax, without spin, and the atoms and the other core electrons are held. That cost less the 1s level's depth is set against its mean over eight O, or two atoms of that metal, drawn at random from the perfect cell, and the difference is added to the initial-state shift. A defect's cell is aligned with the perfect one on the levels of the half of the atoms that lie furthest from the defect. The atoms described are any hydroxyl's O, the nearest metal to any H on metal and, where electrons are trapped, the nearby metal or pair of metals whose spheres gain most s electrons in r²SCAN. Beside an H, those must also match the metals that hold the electrons in our DFT code. If that leaves no O or no metal, the most changed one is added, which is that within 4 Å whose 1s level the defect moves most, up or down. In, Ga and Zn count as bonded to O within 2.65, 2.35 and 2.5 Å, and to H within 2.45, 2.2 and 2.25, and H to O within 1.3.", "film's_making": "The film is modelled by 7 cubic, periodic and stoichiometric cells of 174 atoms, with no surface and no hydrogen of their own. A learned potential cooled each from a melt, at 10 K/ps from 1,900 to 700 K, at no pressure. 1 more of this film's cells was dropped for beginning to crystallise. r²SCAN relaxed the cells to zero pressure, though a cube keeps a shear stress of about 1 GPa, and aged them: it put a vacancy (neutral, and +2) or a proton at each O, or a hydride beside each metal atom, relaxed, undid that and relaxed again, and kept any form that was over 0.04 eV lower with no O–O or metal–metal bond. A wider search can still find lower ones. A sputtered or ALD film isn't made so, and its structure may differ.", "known_errors": "An initial-state shift can have the wrong sign beside a defect: in our first 450 or so defects, r²SCAN's hole added 0.4 to 1.0 eV at a hydroxyl, and took 0.3 to 1.0 eV from a metal with trapped electrons, 0.2 ± 0.1 from a hydride's metal and 0.1 ± 0.2 from an O beside a vacancy. Beside a charged defect that was alone, with no free carriers, the shifts would be roughly 0.2 eV higher for each positive charge and lower for each negative one, which can be 100% of them, and that isn't added. The few drawn atoms leave the zero of the shifts with a hole unsure by about 0.04 eV, or 8% of a shift of 0.5 eV. In five defects' cells, a cutoff of 600 eV or four k-points moved r²SCAN's shifts by at most 0.01 eV, or 2% of their mean size. Between gases, such shifts were within about 5% of those of PySCF with all electrons, though each metal had only two or three gases. No larger cell was tried, and no second code has repeated a film.", "lab_check": "Against hydroxyls' measured O 1s shifts in eight crystalline hydroxides and oxyhydroxides, r²SCAN's were 14% (0.16 eV) off on average, mostly too small, which passes our bar of 25%. LAK's and HSE06's were 12% off. In amorphous InGaZnO₄, ZnGa₂O₄ and ZnAl₂O₄, seven separations of O 1s from a metal's line, less the same in that metal's own oxide, were 92% (0.23 eV) off in r²SCAN, which misses that bar, though the sources themselves scatter by 0.1 to 0.3 eV. The shifts of metal–metal bonds in GaSe and InSe had the right sign and were 33% too small, but are too few for a test. No shift at a vacancy or a hydride was checked.", "series": "XPS shifts: single H atoms in oxygen vacancies in amorphous In–Ga–Zn oxide (In:Ga:Zn = 4:1:1)", "cell": {"name": "cell 3, site 166", "atoms_with_no_defect": "In48 Ga12 Zn12 O102", "side_Å": 13.18, "film's_density_g/cm³": 6.37}, "charge": "+1", "hydrogen_is": "H on metal", "metals_about_the_vacant_site_in_the_perfect_film": "In2GaZn", "atoms_within_4_Å_of_the_defect_or_described_below,_by_their_numbers_in_this_cell,_xyz_in_Å": "the vacant site: 0.09 -0.06 0.23; H 173: 0.00 0.00 0.00; Ga 54: -0.31 1.38 -1.09; Zn 69: -1.92 -0.15 1.10; In 20: -0.46 -1.71 -1.44; O 118: 1.32 2.06 -0.40; O 170: -1.94 1.64 -0.10; In 6: 2.27 0.99 1.09; O 108: -0.82 -0.13 2.69; O 91: -0.60 0.15 -2.59; O 81: -2.33 -1.11 -0.64; O 86: -0.16 -2.76 0.31; In 8: 0.33 -1.98 2.26; O 78: 2.03 -0.73 2.36; O 92: 1.47 -1.54 -2.23; O 139: 3.11 -0.64 -0.08; O 169: -0.48 2.73 -2.40; O 112: 1.69 1.91 2.90; In 27: -0.39 2.29 3.23; In 42: -3.76 0.51 -0.90", "atoms": [{"line": "O 1s of atom 108", "is": "the most changed O within 4 Å", "neighbours_(and_how_many_O_each_metal_has)": "Ga at 1.88 Å (4 O), Zn at 1.94 Å (4 O), In at 2.22 Å (5 O), In at 2.52 Å (6 O)", "from_the_defect_Å": 2.63, "in_the_perfect_film": "Ga at 1.85 Å (4 O), Zn at 2.00 Å (5 O), In at 2.23 Å (5 O), In at 2.43 Å (6 O)", "moved_from_there_Å": 0.12, "initial-state_shift_in_r²SCAN_eV": 0.91, "of_which_the_change_from_the_perfect_film_eV": 0.35, "shift_with_the_hole_eV": {"r²SCAN": 0.89, "LAK": 0.9, "HSE06": 0.9}}, {"line": "Ga 2p of atom 54", "is": "the nearest metal to an H on metal", "neighbours": "O at 1.88, 1.90, 1.92 and 1.96 Å; H at 1.79 Å; nearest metal In at 3.11 Å", "from_the_defect_Å": 1.79, "in_the_perfect_film": "O at 1.90, 1.91, 1.93, 1.96 and 2.00 Å; nearest metal Zn at 3.00 Å", "moved_from_there_Å": 0.05, "initial-state_shift_in_r²SCAN_eV": 0.14, "of_which_the_change_from_the_perfect_film_eV": 0.26, "shift_with_the_hole_eV": {"r²SCAN": -0.01, "LAK": -0.03, "HSE06": -0.01}}], "other_atoms_within_4_Å": {"columns": "the atom (and its neighbours), its distance from the defect in Å, its initial-state shift in r²SCAN, and the change in that from the perfect film, in eV", "rows": ["Zn 69 (4 O and 1 H, was 5 O) 2.19 0.54 0.47", "In 20 (5 O and 1 H, was 6 O) 2.28 -0.01 0.40", "O 118 (In2Ga) 2.48 0.34 0.28", "O 170 (In2GaZn) 2.54 0.45 0.17", "In 6 (5 O, was 6 O) 2.56 0.17 0.31", "O 91 (In3Ga) 2.66 0.07 0.16", "O 81 (In2Zn2) 2.66 0.23 0.31", "O 86 (In2Ga) 2.71 -0.14 0.27", "In 8 (5 O) 2.81 0.31 0.12", "O 78 (In3Zn) 2.96 0.39 0.23", "O 92 (In3Ga) 3.08 -0.06 0.05", "O 139 (In3Ga) 3.09 -0.01 0.01", "O 169 (In2Ga2) 3.66 -0.03 0.08", "O 112 (In3Zn) 3.68 0.22 0.10", "In 27 (6 O) 3.84 0.33 0.04", "In 42 (6 O) 3.90 0.07 0.15"]}, "initial-state_shifts_in_r²SCAN_of_the_cell's_101_O": {"mean_change_from_the_perfect_film_of_the_11_within_4_Å_eV": 0.18, "greatest_eV": {"here": 0.91, "at_the_same_sites_in_the_perfect_film": 0.9}, "number_over_+0.8_eV": {"here": 3, "at_the_same_sites_in_the_perfect_film": 2}}, "rough_addition_to_the_shifts_beside_the_defect_if_it_were_alone,_with_no_background_or_free_carriers,_as_a_point_charge_in_the_film's_calculated_static_permittivity_eV": 0.18, "mean_seconds_for_one_hole_on_16_vCPUs,_with_the_last_two_starting_from_r²SCAN's_orbitals": {"the start in PBEsol": 241, "r²SCAN": 382, "LAK": 454, "HSE06": 2183}, "run_times": ["r²SCAN ground state, with core levels and field gradients, in VASP, 2 runs (174 atoms): 561 to 805 s each on 16 vCPUs (AMD EPYC, Intel Xeon).", "single points with a core hole in r²SCAN, then LAK, then HSE06, in VASP, 2 runs (174 atoms): 2,527 to 3,998 s each on 16 vCPUs (Intel Xeon).", "LAK ground state, with core levels and field gradients, in VASP (174 atoms): 556 s on 16 vCPUs (AMD EPYC).", "HSE06 ground state, with core levels and field gradients, in VASP (174 atoms): 3,830 s on 16 vCPUs (AMD EPYC)."]}